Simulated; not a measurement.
{"material": "amorphous Sn₅₇Zn₄₃ oxide", "nominal_atomic_percent": {"O": 61.09, "Sn": 22.18, "Zn": 16.73}, "how_its_cells_were_made": "The learned potential PET-MAD-S 1.6 cooled 6 melts of about 99 atoms (starting temperature 3200 to 3600 K) at 70 to 220 K/ps, with its pressure corrected to DFT's, to 45% of their starting temperature, and then to 300 K in a few ps. VASP, in r²SCAN+rVV10 without spin, then relaxed each glass's atoms and volume at 0 K. Springs kept the hot anions from pairing. So fast a quench leaves more disorder than a real glass has, and the composition may really crystallise or unmix.", "cells": 6, "density": {"method": "The volume that VASP's r²SCAN+rVV10 gave after the learned potential's quench.", "known_error": "It was 4% from the measured density (root mean square) in 45 oxide glasses and dense films.", "g_per_cm3": 6.36}, "thermal_conductivity": {"method": "Calculated by the harmonic theory of Allen and Feldman, in r²SCAN+rVV10 without spin, by our plane-wave PAW DFT code. That relaxed each cell's atoms again at its volume, to 0.003 eV/Å, and found its force constants by perturbation theory, at 500 eV and Γ. They were interpolated to 4×4×4 wavevectors, with the long-ranged forces of the Born charges. A mode's diffusivity sums its couplings to the others by the heat flux, and we gave that sum's delta function a Gaussian's standard deviation of 1 meV, which is four spacings of the lower half of the modes. The modes have Bose–Einstein statistics, and the structure is frozen at every temperature. Anharmonicity, the long free paths of sound waves, any electrons' heat and a film's interfaces are left out.", "known_error": "It usually reads low, and it failed its check on films. For about 55 bulk oxide glasses at room temperature, it gave a median 0.8 of the measured value, and 0.65 to 1.1 for eight in ten. About a quarter of those were measured as diffusivities, which we multiplied by our own heat capacities. For 19 oxide and nitride films the median was 0.8 too, but that range was 0.5 to 1.6, and it predicted the changes between one laboratory's films no better than assuming none. In–Zn and In–Ga–Zn oxides read 0.45 to 0.75, and no oxide of Hf or Zr could be checked. Other temperatures are nearly unchecked, and the cold values can be much lower still, as Si₃N₄'s was at 100 K.", "numerical_tests": "In tests on three to fourteen oxide cells each, other k-points, a higher cutoff or HSE06 moved the value at 300 K by under 2%. Twice the atoms moved Al₂O₃'s by 2%, and SiO₂'s by −1 ± 8%. VASP's force constants, with our own sum, agreed within 3% in two cells.", "cautions": ["Some of these results are doubtful; see the notes after them."], "at_300_k_w_per_m_k": 0.831, "its_standard_error_over_the_cells": 0.01, "by_cell_at_300_k_w_per_m_k": {"1": 0.838, "2": 0.809, "3": 0.807, "4": 0.859, "5": 0.859, "6": 0.814}, "thermal_diffusivity_at_300_k_mm2_per_s": 0.32, "by_temperature_w_per_m_k": {"100 K": 0.46, "150 K": 0.609, "200 K": 0.711, "250 K": 0.781, "300 K": 0.831, "400 K": 0.891, "500 K": 0.924, "600 K": 0.943}, "notes_on_the_results": {"cautions": ["In cell 6, the Bragg reflections are near or over our limit for a glass, so there may be some crystalline order.", "In cell 6, some interpolated modes away from Γ are imaginary, and are left out."]}}, "minimum_thermal_conductivity": {"method": "Cahill and Pohl's formula, for comparison, with the speeds of sound from Voigt's averages of VASP's r²SCAN+rVV10 elastic constants. For those a learned potential proposed how the ions follow a strain.", "known_error": "For about 75 oxides and nitrides, the value at 300 K was a median 1.0 times the measured one, and 0.7 to 1.6 for eight in ten. Such cells' Young's moduli average about a fifth under the measured ones, so the speeds are probably a tenth low.", "longitudinal_and_transverse_speeds_km_per_s": [5.42, 2.68], "at_300_k_w_per_m_k": 0.99, "at_high_temperature_w_per_m_k": 1.1}, "thermodynamics": {"method": "Our harmonic sums over the same r²SCAN+rVV10 modes of our DFT code, at constant volume.", "known_error": "They weren't checked against measurements. They leave out anharmonicity, expansion, the glass transition and the configurational entropy.", "heat_capacity_j_per_g_k": {"100 K": 0.179, "150 K": 0.262, "200 K": 0.327, "250 K": 0.374, "300 K": 0.409, "400 K": 0.453, "500 K": 0.477, "600 K": 0.492}, "vibrational_entropy_at_300_k_j_per_k_and_mole_of_atoms": 20.9, "zero_point_energy_mev_per_atom": 64.9}, "vibrations": {"method": "Our sums over the same harmonic r²SCAN+rVV10 modes and Allen–Feldman diffusivities of our DFT code, with the cells pooled. A participation ratio is 1 where all atoms share a mode's energy equally.", "known_error": "They weren't checked against measurements. In four cells of various glasses, VASP's wavenumbers agreed within about 5 cm⁻¹ (root mean square). So small a cell describes the lowest band poorly, and overstates a localised mode's participation ratio.", "columns": ["per cent of the modes", "their mean diffusivity in mm²/s", "per cent of the conductivity at 300 K", "their mean participation ratio at Γ", "per cent of the infrared intensity at Γ, by the Born charges of every cell"], "by_wavenumber_per_cm": {"0 to 50": [1.6, 0.88, 5.7, 0.14, 0.3], "50 to 100": [8.4, 0.481, 16.2, 0.27, 1.2], "100 to 150": [11.4, 0.416, 18.7, 0.32, 2.0], "150 to 200": [9.8, 0.393, 14.8, 0.38, 4.3], "200 to 250": [9.2, 0.328, 11.2, 0.39, 6.3], "250 to 300": [8.0, 0.242, 6.8, 0.37, 7.5], "300 to 350": [6.1, 0.196, 4.0, 0.32, 8.7], "350 to 400": [5.7, 0.197, 3.5, 0.25, 11.8], "400 to 450": [5.8, 0.232, 3.9, 0.25, 14.6], "450 to 500": [6.2, 0.248, 4.1, 0.25, 11.4], "500 to 550": [6.3, 0.246, 3.8, 0.26, 11.0], "550 to 600": [5.9, 0.218, 2.9, 0.23, 7.1], "600 to 650": [5.4, 0.219, 2.4, 0.21, 6.0], "650 to 700": [4.6, 0.168, 1.4, 0.15, 3.9], "700 to 750": [4.0, 0.099, 0.6, 0.1, 2.7], "750 to 800": [1.3, 0.032, 0.1, 0.04, 0.9], "800 to 850": [0.3, 0.006, 0.0, 0.02, 0.3]}}, "dielectric_response": {"method": "Perturbation theory in r²SCAN+rVV10 by our DFT code, on a shifted 2×2×2 mesh, with the ions' part from the harmonic modes at Γ. One soft mode can dominate that part in a cell, so these are medians over every cell.", "known_error": "These weren't themselves checked against measurements. In 356 oxide cells both constants were a median 2% above those of a method in VASP, whose static constant erred by about 25% against measured oxides. That one was 1.6 to 1.8 times too high for five of nine films with much La or Zr, and only 0.4 to 0.6 of the four highest measured constants, those of Nb₂O₅, SrTa₂O₆, LaLuO₃ and a bismuth borate.", "electronic_dielectric_constant": 4.32, "static_dielectric_constant": 16.8, "mean_born_charges_e": {"O": -2.07, "Sn": 4.05, "Zn": 2.2}}, "notes_on_the_results": {"remarks": ["1 of the 6 melts showed Bragg peaks at first, and ended amorphous only when cooled again, faster."]}, "run_times": ["r²SCAN+rVV10 relaxation, perturbation theory with a field and Allen–Feldman sums in our DFT code, 6 runs (98 to 100 atoms): 549 to 655 s each on 16 vCPUs (AMD EPYC)."]}